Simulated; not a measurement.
{"material": "amorphous La₃₂Nb₂₈Zr₂₈Bi₁₂ oxide", "nominal_atomic_percent": {"Bi": 4.11, "La": 10.96, "Nb": 9.59, "O": 65.75, "Zr": 9.59}, "how_its_cells_were_made": "The learned potential PET-MAD-S 1.6 cooled 6 melts of about 97 atoms (starting temperature 3900 to 4500 K) at 85 to 99 K/ps, with its pressure corrected to DFT's, to 45% of their starting temperature, and then to 300 K in a few ps. VASP, in r²SCAN+rVV10 without spin, then relaxed each glass's atoms and volume at 0 K. Springs kept the hot anions from pairing. So fast a quench leaves more disorder than a real glass has, and the composition may really crystallise or unmix.", "cell": "Number 6 of 6. One cell's values scatter about the glass's.", "atoms_in_the_cell": {"Bi": 4, "La": 11, "Nb": 9, "O": 63, "Zr": 9}, "structure": {"method": "A learned potential's quench, last relaxed in r²SCAN+rVV10 by our DFT code.", "cubic_cell_side_angstrom": 11.153, "positions_angstrom": {"Bi": [[4.34, 1.13, 2.99], [0.44, 2.66, 8.58], [6.18, 8.41, 3.98], [4.21, 10.5, 5.86]], "La": [[9.13, 6.02, 2.84], [9.7, 11.14, 10.3], [5.23, 2.8, 11.08], [9.59, 10.95, 5.76], [0.18, 2.13, 2.22], [5.8, 6.86, 0.16], [9.56, 3.4, 5.31], [8.72, 3.92, 10.46], [3.15, 5.66, 2.99], [1.13, 8.51, 5.1], [1.14, 7.59, 9.23]], "Nb": [[1.47, 10.76, 7.75], [0.53, 8.9, 1.17], [7.49, 1.38, 8.22], [3.6, 5.09, 9.26], [1.25, 4.94, 0.26], [6.46, 5.24, 6.12], [9.76, 6.29, 7.07], [8.04, 2.0, 2.23], [6.2, 4.36, 3.06]], "O": [[0.41, 1.25, 6.91], [7.42, 8.0, 9.46], [2.02, 10.75, 5.63], [8.31, 9.55, 0.45], [7.62, 4.95, 4.56], [1.71, 8.67, 2.62], [9.94, 6.46, 9.11], [1.62, 5.16, 9.37], [3.33, 5.66, 7.38], [3.15, 0.61, 7.73], [2.09, 9.19, 0.11], [2.47, 9.06, 7.97], [10.89, 1.43, 4.42], [10.83, 4.26, 7.26], [10.32, 9.5, 4.09], [10.72, 8.89, 10.38], [5.82, 1.08, 7.49], [8.87, 7.87, 6.86], [4.09, 10.17, 3.48], [5.28, 9.28, 7.88], [6.53, 1.21, 1.35], [3.84, 1.69, 5.3], [10.85, 10.57, 1.42], [7.15, 3.69, 1.24], [1.27, 4.41, 2.05], [8.35, 1.8, 6.56], [6.98, 2.84, 9.36], [6.76, 9.79, 2.46], [0.9, 3.69, 4.77], [2.23, 1.51, 3.14], [7.13, 0.32, 9.99], [6.64, 6.04, 2.34], [8.36, 10.64, 7.95], [9.52, 2.05, 9.02], [6.97, 9.61, 5.59], [10.13, 5.84, 5.22], [4.18, 7.43, 1.91], [5.39, 5.0, 10.04], [4.6, 3.77, 2.26], [9.41, 3.43, 2.86], [0.83, 6.74, 0.43], [3.8, 3.14, 9.11], [3.78, 7.03, 9.51], [9.24, 1.81, 0.72], [8.68, 0.47, 3.13], [0.56, 6.82, 7.04], [4.24, 0.14, 0.99], [6.02, 6.95, 6.8], [0.04, 9.7, 7.06], [5.61, 3.85, 6.9], [6.88, 2.65, 3.7], [5.12, 9.06, 0.11], [5.11, 5.18, 4.52], [10.03, 7.95, 1.64], [2.31, 3.18, 6.8], [1.94, 6.27, 4.75], [8.17, 5.09, 7.09], [0.77, 0.24, 9.36], [11.09, 3.66, 10.98], [8.21, 7.94, 3.59], [3.17, 4.74, 0.15], [3.63, 8.35, 5.66], [8.42, 6.08, 0.37]], "Zr": [[6.42, 10.51, 0.44], [3.59, 9.33, 1.52], [8.94, 9.59, 2.59], [7.22, 8.97, 7.58], [1.44, 5.02, 6.23], [4.19, 2.34, 7.23], [9.05, 7.67, 10.55], [1.65, 1.8, 5.21], [4.1, 7.73, 7.49]]}}, "density": {"method": "The volume that VASP's r²SCAN+rVV10 gave after the learned potential's quench.", "known_error": "It was 4% from the measured density (root mean square) in 45 oxide glasses and dense films.", "g_per_cm3": 6.02}, "thermal_conductivity": {"method": "Calculated by the harmonic theory of Allen and Feldman, in r²SCAN+rVV10 without spin, by our plane-wave PAW DFT code. That relaxed the cell's atoms again at its volume, to 0.003 eV/Å, and found its force constants by perturbation theory, at 500 eV and Γ. They were interpolated to 4×4×4 wavevectors, with the long-ranged forces of the Born charges. A mode's diffusivity sums its couplings to the others by the heat flux, and we gave that sum's delta function a Gaussian's standard deviation of 1 meV, which is four spacings of the lower half of the modes. The modes have Bose–Einstein statistics, and the structure is frozen at every temperature. Anharmonicity, the long free paths of sound waves, any electrons' heat and a film's interfaces are left out.", "known_error": "It usually reads low, and it failed its check on films. For about 55 bulk oxide glasses at room temperature, it gave a median 0.8 of the measured value, and 0.65 to 1.1 for eight in ten. About a quarter of those were measured as diffusivities, which we multiplied by our own heat capacities. For 19 oxide and nitride films the median was 0.8 too, but that range was 0.5 to 1.6, and it predicted the changes between one laboratory's films no better than assuming none. In–Zn and In–Ga–Zn oxides read 0.45 to 0.75, and no oxide of Hf or Zr could be checked. Other temperatures are nearly unchecked, and the cold values can be much lower still, as Si₃N₄'s was at 100 K.", "at_300_k_w_per_m_k": 0.713, "along_x_y_and_z_at_300_k_w_per_m_k": [0.739, 0.74, 0.661], "by_temperature_w_per_m_k": {"100 K": 0.357, "150 K": 0.493, "200 K": 0.593, "250 K": 0.663, "300 K": 0.713, "400 K": 0.774, "500 K": 0.807, "600 K": 0.827}}, "dielectric_response": {"method": "Perturbation theory in r²SCAN+rVV10 by our DFT code, on a shifted 2×2×2 mesh, with the ions' part from the harmonic modes at Γ. One soft mode can dominate that part in a cell.", "known_error": "These weren't themselves checked against measurements. In 356 oxide cells both constants were a median 2% above those of a method in VASP, whose static constant erred by about 25% against measured oxides. That one was 1.6 to 1.8 times too high for five of nine films with much La or Zr, and only 0.4 to 0.6 of the four highest measured constants, those of Nb₂O₅, SrTa₂O₆, LaLuO₃ and a bismuth borate.", "electronic_dielectric_constant": 4.63, "static_dielectric_constant": 24.9, "mean_born_charges_e": {"Bi": 4.14, "La": 4.35, "Nb": 5.78, "O": -2.59, "Zr": 5.2}}, "run_times": ["r²SCAN+rVV10 relaxation, perturbation theory with a field and Allen–Feldman sums in our DFT code (96 atoms): 590 s on 16 vCPUs (AMD EPYC)."]}